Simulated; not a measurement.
{"formula": "MgAuGa", "space_group": "P-62m", "property": "phonon-limited electrical resistivity", "method": {"name": "An attempt at harmonic phonons and their coupling to the electrons by linear response in r²SCAN, without spin–orbit coupling", "program": "dft", "known_error": "In our tests, several metals that have been made had an imaginary phonon in PBEsol, and of the 48 that didn't, three had one in r²SCAN."}, "structure": {"cell": {"a": 7.362, "c": 3.391}, "sites": [["Mg", "3f", 0.3824, 0, 0], ["Au", "1a", 0, 0, 0], ["Au", "2d", "1/3", "2/3", 0.5], ["Ga", "3g", 0.7177, 0, 0.5]], "relaxed_in": "r²SCAN", "starting_structure": "a measured one from the Crystallography Open Database"}, "values": {"resistivity_300K_microohm_cm": null}, "ground_state": {"method": "r²SCAN", "program": "dft", "energy_above_hull_meV_per_atom": 0, "magnetic_order": "none"}, "notes_on_the_results": {"notes": ["No value is given. In r²SCAN it has an imaginary harmonic phonon, of 0.5i meV at q = (0, 0, 0.5) in the reciprocal axes of the cell that is given, which is small enough to be an error of the meshes or the functional. In that phonon, Au has 52% of the atoms' mean square displacement and Mg 48%. That displacement is 52% along c and 48% in the plane of a and b. Of the mean square motion between Au and its nearest neighbours (Mg and Ga), nearly all is across the bonds. There were 2 runs, in which the phonons' mesh, the k-points and the Fermi surface's mesh stood for supercells of the following widths. At 14, 27 and 82 Å, a calculated phonon was imaginary, at 1.1i meV. At 14, 41 and 82 Å, a calculated phonon was imaginary, at 0.5i meV. Spin–orbit coupling is left out, which may matter with Au."]}, "run_times": {"this_property": ["r²SCAN single point, 2 runs (9 atoms): 8 s (63 k-points) and 19 s (735 k-points) on 4 vCPUs (AMD EPYC).", "r²SCAN relaxation (9 atoms, 275 k-points, 4 steps): 17 s on 4 vCPUs (AMD EPYC).", "r²SCAN DFPT electron–phonon coupling with its ground state, Boltzmann resistivity and Eliashberg equations, stopped early after an imaginary phonon, 2 runs (9 atoms, 16-point q-mesh): 14 min (128 k-points) and 26 min (432 k-points) on 60 vCPUs (AMD EPYC).", "Together these used 40 vCPU-hours."]}}